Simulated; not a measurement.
{"formula": "SrSnSe2F", "space_group": "P4/nmm", "property": "band gap", "method": {"name": "HSE06, without phonons or spin–orbit coupling, but for the values that name the coupling", "program": "dft", "known_error": "In our tests HSE06 closed several narrow gaps, of up to 0.3 eV, and an optical one of 0.75 eV. A zero can also be false where the real crystal has a lower symmetry."}, "notes": ["The calculation keeps the crystal's symmetry, so it could miss a gap that needs orbitals or charges to order, or atoms to pair."], "structure": {"origin_choice": 2, "cell": {"a": 4.001, "c": 15.12}, "sites": [["Sr", "2c", 0.25, 0.25, 0.0963], ["Sn", "2c", 0.25, 0.25, 0.6427], ["Se", "2c", 0.25, 0.25, 0.3975], ["Se", "2c", 0.25, 0.25, 0.8101], ["F", "2a", 0.75, 0.25, 0]], "relaxed_in": "r²SCAN", "starting_structure": "a calculated one from the Alexandria database"}, "values": {"band_gap_eV": 0.0, "band_gap_with_spin_orbit_eV": 0.0}, "ground_state": {"method": "r²SCAN", "program": "dft", "energy_above_hull_meV_per_atom": 44, "band_gap_eV": 0.0, "band_gap_with_spin_orbit_eV": 0.0, "magnetic_order": "none"}, "notes_on_the_results": {"notes": ["When HSE06 is made self-consistent with spin–orbit coupling, there is still no gap."]}, "run_times": {"this_property": ["HSE06 single point with band energies (10 atoms, 98 k-points, bands at 8 k-points): 31 s on 16 vCPUs (AMD EPYC).", "r²SCAN+SOC single point with band energies (10 atoms, 128 k-points, with a search for the band edges over many further k-points): 15 s on 16 vCPUs (AMD EPYC).", "HSE06+SOC single point with band energies (10 atoms, 98 k-points, bands at 2 k-points): 2.9 min on 32 vCPUs (AMD EPYC).", "Together these used 1.8 vCPU-hours."]}}